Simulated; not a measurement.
{"formula": "Ag3VO4", "space_group": "C2/c", "property": "the band gap in LAK, TASK, mTASK or HLE17, semilocal stand-ins for a hybrid", "method": {"name": "a meta-GGA made for gaps, starting from the crystal as relaxed in r²SCAN", "program": "VASP 6.6.1", "settings": {"functional": "LAK"}, "run_in": "LAK", "in_general": "Each meta-GGA is self-consistent on the ground state's structure and magnetic order, without spin–orbit coupling. Against measured gaps, our mean signed errors for s–p semiconductors and for insulators over 4.5 eV were: TASK +0.1 and −0.5 eV, mTASK +0.4 and +0.5, LAK −0.2 and −2.4, HLE17 −0.3 and −1.7, and r²SCAN −0.6 and −2.5. All were low for oxides with empty d shells, and TASK averaged −0.7 in oxides and fluorides. VASP gives the levels, and our own scripts find the band edges. Any check in GPAW calls Libxc through a wrapper of our own for LAK and HLE17, and makes some of its PAW files afresh."}, "structure": {"cell": {"a": 10.083, "b": 4.986, "c": 10.202, "beta": 115.64}, "sites": [["Ag", "4a", 0, 0, 0], ["Ag", "8f", 0.2378, 0.4528, 0.0945], ["V", "4e", 0, 0.5358, 0.25], ["O", "8f", 0.0931, 0.3329, 0.3979], ["O", "8f", 0.1207, 0.2653, 0.7127]], "relaxed_in": "r²SCAN", "starting_structure": "a measured one from the Crystallography Open Database"}, "values": {"band_gap_in_LAK_in_eV": 1.33, "excess_of_the_least_direct_gap_over_the_band_gap_in_LAK_in_eV": 0.34}, "notes_on_the_results": {"notes": ["Band gap in LAK, by VASP, on the structure that r²SCAN gave: 1.33 eV, indirect, from a point near k = (0, 0.59, 0) to a point near k = (0, 0.07, 0). The least direct gap is 1.67 eV, at a point near k = (0, 0.28, 0). Here k is in the reciprocal axes of the conventional cell.", "Band gap in r²SCAN itself, by our DFT code in the ground state: 1.16 eV, indirect, from a point near k = (0, 0.59, 0) to a point near k = (0, 0.13, 0)."]}, "run_times": {"this_calculation": ["VASP, LAK ground state and band-edge search (16 atoms, 50 k-points): 11 min on 16 vCPUs (AMD EPYC)."]}}